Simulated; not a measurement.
{"formula": "LiCuCdF6", "space_group": "P-31c", "property": "electric field gradients and quadrupole couplings", "method": {"name": "r²SCAN", "program": "dft", "known_error": "In our tests on 74 crystals, none a known magnet or with a U, 83 quadrupole couplings lay typically 10% from the measured ones, but small ones can be far off, and in four salts with nearly degenerate d orbitals Fe's Mössbauer splittings were mostly 1.6 to 3 times too large."}, "notes": ["The gradients are for atoms at rest. Vzz is the tensor's principal value of largest size. A coupling is the size of eQVzz/h, for the isotope's tabulated quadrupole moment Q (Stone, IAEA, INDC(NDS)-0833, 2021).", "The gradients are those of the magnetic state, whose order, uneven filling of the orbitals or slight distortion can give a site a gradient or an asymmetry that the structure's symmetry forbids. Where it makes a site's atoms differ, the largest is given. An NQR line leaves out the hyperfine field of that order, which would split it.", "The remaining notes are on the crystal's structure and ground state.", "r²SCAN can choose the wrong magnetic order, or give one to a crystal that really has none."], "caution": "The crystal's structure or ground state is in some doubt; see the notes after the results.", "values": {"sites": {"Li": {"Vzz_1e21_V_per_m2": -0.016, "asymmetry": 0.0, "isotope": "7Li", "quadrupole_coupling_size_MHz": 0.016, "highest_NQR_line_MHz": 0.008}, "Cu": {"Vzz_1e21_V_per_m2": -0.032, "asymmetry": 0.0, "Vzz_axis": "along c", "isotope": "63Cu", "quadrupole_coupling_size_MHz": 0.169, "highest_NQR_line_MHz": 0.085}, "Cd": {"Vzz_1e21_V_per_m2": -1.74, "asymmetry": 0.0}, "F": {"Vzz_1e21_V_per_m2": 12.9, "asymmetry": 0.45}}}, "structure": {"cell": {"a": 5.038, "c": 9.539}, "sites": [["Li", "2c", "1/3", "2/3", 0.25], ["Cu", "2d", "2/3", "1/3", 0.25], ["Cd", "2b", 0, 0, 0], ["F", "12i", 0.0153, 0.3653, 0.6387]], "relaxed_in": "r²SCAN", "starting_structure": "a calculated one from the Alexandria database"}, "ground_state": {"method": "r²SCAN", "program": "dft", "energy_above_hull_meV_per_atom": 0, "magnetic_order": "antiferromagnetic"}, "notes_on_the_results": {"notes": ["By Löwdin's projections, Cu's d orbitals hold 8.77 electrons, and dxy + dx²−y² − (dxz + dyz)/2 − dz² is −0.01, with z along the axis of Vzz. These counts move charge from anions to cations, so they compare only between sites with like neighbours, and to about 0.03 electron. A positive imbalance makes Vzz more positive, but uneven p orbitals, which aren't counted, often outweigh it.", "The remaining notes are on the crystal's structure and ground state.", "Without a U, the gap in r²SCAN of a compound with moments on an open d shell can be several times too narrow."]}, "run_times": {"this_property": ["r²SCAN single point with electric field gradients (18 atoms, 256 k-points, spin-polarised): 13 s on 16 vCPUs (AMD EPYC).", "r²SCAN single point (18 atoms, 256 k-points, spin-polarised): 16 s on 16 vCPUs (AMD EPYC).", "Together these used 7.7 vCPU-minutes."]}}